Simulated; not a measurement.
{"formula": "YNiSn", "space_group": "P-62m", "property": "plasma frequency and Fermi velocity", "method": {"name": "r²SCAN", "program": "The DFT code and BoltzTraP2 26.3.1", "known_error": "In our tests on 28 metals, its plasma frequencies missed the measured ones by 13% in the median and were mostly too high, most of all in the magnets Fe and FeSn, at 1.7 and 2.6 times the measured."}, "notes": ["BoltzTraP2 interpolated the bands from 108 irreducible k-points. The sums over the Fermi surface are at 300 K, without spin–orbit coupling. The plasma frequency is Drude's, unscreened. All electrons are taken to have one mean free path λ, which isn't calculated. Correlations that make electrons heavier are left out."], "values": {"plasma_frequency_eV": 2.86, "rms_fermi_velocity_1e5_m_per_s": 4.17, "resistivity_times_mean_free_path_1e-16_ohm_m2": 25.6, "lowest_plasma_frequency_eV": 2.39, "highest_plasma_frequency_eV": 3.64, "resistivity_times_mean_free_path_along_best_axis_1e-16_ohm_m2": 15.1, "resistivity_times_mean_free_path_along_worst_axis_1e-16_ohm_m2": 39.1}, "structure": {"cell": {"a": 7.243, "c": 3.93}, "sites": [["Y", "3f", 0.4078, 0, 0], ["Ni", "1a", 0, 0, 0], ["Ni", "2d", "1/3", "2/3", 0.5], ["Sn", "3g", 0.7442, 0, 0.5]], "relaxed_in": "r²SCAN", "starting_structure": "a calculated one from the Materials Cloud three-dimensional crystals database, as copied in the data set Massive Atomic Diversity"}, "ground_state": {"method": "r²SCAN", "program": "dft", "energy_above_hull_meV_per_atom": 25, "magnetic_order": "none"}, "notes_on_the_results": {"notes": ["The plasma frequency is 2.39 eV in the ab plane and 3.64 along c, with a root mean square of 2.86.", "The resistivity times λ is 39.1 × 10⁻¹⁶ Ω m² in the ab plane and 15.1 along c, with a harmonic mean of 25.6.", "The remaining notes are on the crystal's structure and ground state.", "The crystal lies 25 meV per atom above another structure of this formula, a measured one (COD 1523634) in space group Pnma."]}, "run_times": {"this_property": ["r²SCAN single point with band energies, 2 runs (9 atoms, 360 k-points): 24 s (bands at 56 k-points) and 31 s (bands at 108 k-points) on 4 vCPUs (AMD EPYC).", "r²SCAN single point with band energies (9 atoms, 360 k-points, bands at 320 k-points): 21 s on 16 vCPUs (AMD EPYC).", "BoltzTraP2, band interpolation and Boltzmann transport, 2 runs (9 atoms, 5 bands): 2 s (56 irreducible k-points) and 3 s (108 irreducible k-points) on 4 vCPUs.", "Together these used 9.6 vCPU-minutes."]}}